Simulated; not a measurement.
{"formula": "C10H12N2O6S2", "space_group": "P2_1/c", "property": "refractive index and optical absorption", "method": {"name": "r²SCAN+rVV10 by independent particles, moved to HSE06's gap, without excitons, local fields, phonons or spin–orbit coupling", "program": "dft", "known_error": "In our tests on three crystals of molecules or rare-gas atoms the refractive index was 6 to 9% too high, partly because their relaxed cells are denser than the measured ones."}, "notes": ["Local fields, which are strong in a molecule or a molecular ion, would lower the index most along its bonds, and can halve the birefringence, though they hardly changed a carbonate's.", "The onsets rest on HSE06's gap, which is too narrow in such crystals, and leave out excitons, which lower a real edge and so take back much of that error, or reverse it. In our two tests, that gap lay 0.3 and 0.4 eV above the measured edge of absorption.", "Coordinates of k are in the reciprocal axes of the conventional cell.", "The remaining notes are on the crystal's structure and ground state.", "In a crystal of molecules, the gap in r²SCAN+rVV10 was typically 35 to 45% narrower than by G₀W₀ in our tests."], "values": {"refractive_index_at_long_wavelengths": 1.84, "electronic_permittivity": 3.37, "refractive_index_at_589_nm": 1.9, "refractive_index_at_589_nm_by_polarisation": {"along b": 1.69, "at 27° from a": 1.94, "at 24° from c": 2.05}, "birefringence_at_long_wavelengths": 0.299, "birefringence_at_589_nm": 0.365, "abbe_number": 16, "onset_of_direct_absorption_at_1_per_μm_eV": 3.59, "onset_above_band_gap_eV": 0.0, "onset_of_direct_absorption_at_10_per_μm_eV": 3.97, "direct_absorption_at_589_nm_per_μm": 0, "efficiency_of_an_ideal_solar_cell_0.5_μm_thick_by_direct_absorption_percent": 0.9}, "structure": {"cell": {"a": 10.798, "b": 7.499, "c": 7.164, "beta": 93.81}, "sites": [["C", "4e", -0.008, 0.1178, 0.3282], ["C", "4e", 0.0632, 0.0151, 0.0343], ["C", "4e", 0.0874, 0.0825, 0.2173], ["C", "4e", 0.1318, 0.5875, 0.2357], ["C", "4e", 0.1588, 0.5227, 0.4127], ["H", "4e", 0.0118, 0.1675, 0.4683], ["H", "4e", 0.1819, 0.1086, 0.2702], ["H", "4e", 0.2059, 0.6171, 0.1463], ["H", "4e", 0.4217, 0.6216, 0.0909], ["H", "4e", 0.4219, 0.5872, 0.8525], ["H", "4e", 0.4515, 0.1804, 0.5263], ["O", "4e", 0.3292, 0.1991, 0.0399], ["O", "4e", 0.3404, 0.6093, 0.6488], ["O", "4e", 0.3907, 0.5394, 0.332], ["N", "4e", 0.4748, 0.5876, 0.9815], ["S", "4e", 0.3173, 0.0103, 0.9871]], "relaxed_in": "r²SCAN+rVV10", "starting_structure": "a measured one from the Crystallography Open Database"}, "ground_state": {"method": "r²SCAN+rVV10", "program": "dft", "energy_above_hull_meV_per_atom": 211, "magnetic_order": "none"}, "notes_on_the_results": {"notes": ["Every transition is moved up by 0.65 eV, which makes the least direct gap 3.59 eV, as in HSE06. That is also its band gap.", "The transition across r²SCAN+rVV10's least direct gap, at the zone-boundary point k = (0.5, 0, 0), is allowed: its Kane energy 2|p|²/m is 1.37 eV, as a mean over polarisations.", "Some polarisation reaches 1 per μm at 3.59 eV, and at 3.98 eV all of them do, a spread of 0.39 eV. The first polarisation lies at 41° from a and the last along b, 90° apart.", "Up to 11 eV, the mean ε₂, smoothed by 0.1 eV, has 5 peaks, of which the lowest in energy and the most prominent are 3.8 at 4.2 eV, 5.1 at 5.0 eV, 2.6 at 7.0 eV and 2.7 at 10.3 eV."]}, "run_times": {"this_property": ["HSE06 single point with band energies (64 atoms, 24 k-points, bands at 4 k-points): 49 s on 32 vCPUs (Intel Xeon).", "r²SCAN+rVV10 single point with independent-particle optics (64 atoms, 36 k-points, 18-point k-mesh for the optics, 256 bands, k·p interpolation between the k-points): 91 s on 16 vCPUs (Intel Xeon).", "r²SCAN+rVV10 single point with independent-particle optics (64 atoms, 36 k-points, 1 k-point for the optics, 88 empty bands): 34 s on 16 vCPUs (Intel Xeon).", "Together these used 59 vCPU-minutes."]}}